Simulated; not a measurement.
{"formula": "AgSi2BO6", "space_group": "C2/c", "property": "band gap", "method": {"name": "HSE06, without phonons or spin–orbit coupling, but for the values that name the coupling", "program": "dft"}, "notes": ["Coordinates of k are in the reciprocal axes of the conventional cell."], "structure": {"cell": {"a": 9.721, "b": 10.216, "c": 5.421, "beta": 119.3}, "sites": [["Ag", "4e", 0, 0.1242, 0.25], ["Si", "8f", 0.204, 0.4157, 0.1004], ["B", "4e", 0, 0.7824, 0.25], ["O", "8f", 0.0841, 0.2939, 0.0065], ["O", "8f", 0.1122, 0.1304, 0.7161], ["O", "8f", 0.1766, 0.4944, 0.8195]], "relaxed_in": "r²SCAN", "starting_structure": "a calculated one from the Alexandria database"}, "values": {"band_gap_eV": 4.55, "gap_type": "indirect", "valence_top_at": "zone-boundary point k = (0, 1, 0)", "conduction_bottom_at": "Γ", "least_direct_gap_eV": 4.86, "least_direct_gap_at": "Γ", "band_gap_with_spin_orbit_eV": 4.52}, "ground_state": {"method": "r²SCAN", "program": "dft", "energy_above_hull_meV_per_atom": 37, "band_gap_eV": 3.24, "magnetic_order": "none"}, "notes_on_the_results": {"notes": ["The gap with spin–orbit coupling is HSE06's, less the 0.03 eV that the coupling takes from the gap in r²SCAN on this structure."], "on_the_method": {"known_error": "In our tests on crystals other than halides to which it gave 4 to 6 eV, HSE06 missed 14 measured band gaps by 0.4 eV on average, nearly always too narrow, and 28 edges of absorption by as much, either way."}}, "run_times": {"this_property": ["HSE06 single point with band energies (20 atoms, 24 k-points, bands at 3 k-points): 13 s on 16 vCPUs (AMD EPYC).", "r²SCAN+SOC single point with band energies (20 atoms, 45 k-points, with a search for the band edges over many further k-points): 25 s on 16 vCPUs (AMD EPYC).", "Together these used 10 vCPU-minutes.", "Of these, the runs added for a study of the band edges with spin–orbit coupling (methods run: r²SCAN+SOC) used 6.7 vCPU-minutes.", "A calculation may also rest on runs that weren't added for it."]}}